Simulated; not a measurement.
{"formula": "PaPuMoO6", "space_group": "P-31c", "property": "relaxed structure and formation energy", "method": {"name": "r²SCAN", "program": "dft", "known_error": "On compounds of Pa to Cm in our tests, with or without rVV10, it missed over 50 measured formation enthalpies by 0.07 to 0.08 eV per atom and 147 volumes by 2.2% on average."}, "notes": ["A learned potential took the relaxation's first steps, and DFT finished it. No distortion of lower symmetry was looked for, except any that an order of spins or orbitals brings, so the crystal may be unstable against one.", "The values with spin–orbit coupling rest on a further run, with no atom moved and the spins started along c. All the others leave it out. With Pa to Cm we haven't tested the coupling's effect on the formation energy against measurement, and it can differ much between functionals and between programs.", "The hull is built from a list of measured and predicted phases of these elements, in the same method. Most of those were relaxed by a learned potential and then loosely by DFT, which in a few left the potential's cell as it was.", "In our tests the cohesive energies of 22 transition metals missed by 0.4 eV per atom on average, and a compound carries its elements' errors in proportion.", "In our tests the cohesive energies of Th to Cm missed by up to 1 eV per atom.", "The density takes Pu's mass number as 244.", "Our list of phases has no other structure of this formula, so none was compared.", "Few compounds of Pa have been made, so a missing competing phase is likelier than usual.", "A partly filled 5f shell has several states in r²SCAN, and a calculation can end in one that is up to 0.1 eV per atom above the lowest, with another gap and another ranking of the magnetic orders.", "The moments on plutonium are the spins alone, without the orbital moment, which opposes the spin and is usually as large or larger. The real moments on plutonium, and their order, may be quite different, or they may vanish. With five 5f electrons plutonium's real moment is about 1 μB at most, and with six it is zero, so a larger spin here doesn't mean a larger real moment.", "Protactinium and plutonium have no stable isotopes, so this crystal is radioactive.", "Its two gaps alone don't show whether spin–orbit coupling has inverted the bands.", "r²SCAN can choose the wrong magnetic order, or give one to a crystal that really has none."], "structure": {"cell": {"a": 5.506, "c": 9.821}, "sites": [["Pa", "2c", "1/3", "2/3", 0.25], ["Pu", "2b", 0, 0, 0], ["Mo", "2d", "2/3", "1/3", 0.25], ["O", "12i", 0.0169, 0.3505, 0.6357]], "relaxed_in": "r²SCAN", "before_relaxation": {"source": "a calculated one from the Alexandria database", "space_group": "P-31c", "cell": {"a": 5.586, "c": 9.696}, "sites": [["Pa", "2c", "1/3", "2/3", 0.25], ["Pu", "2b", 0, 0, 0], ["Mo", "2d", "2/3", "1/3", 0.25], ["O", "12i", 0.0061, 0.3396, 0.6329]]}}, "values": {"formation_energy_eV_per_atom": -3.088, "energy_above_hull_meV_per_atom": 189, "cohesive_energy_eV_per_atom": 6.68, "band_gap_eV": 0.12, "gap_is_direct": false, "least_direct_gap_eV": 0.2, "density_g_per_cm3": 8.59, "volume_Å3_per_atom": 14.32, "magnetic_order": "ferromagnetic", "kind_of_order_is_decided_in_this_method": true, "net_moment_μB_per_formula_unit": 7.0, "formation_energy_with_spin_orbit_eV_per_atom": -3.106, "band_gap_with_spin_orbit_eV": 0.25, "dimensions_of_bonding": 3, "is_polar": false, "nearest_neighbours_Å": {"Mo–O": 2.07, "Pa–O": 2.19, "Pu–O": 2.31}, "neighbours": {"Pa": "6 O at 2.19 Å [PaO₆ octahedron, angles 81 to 96°]", "Pu": "6 O at 2.31 Å [PuO₆ octahedron]", "Mo": "6 O at 2.07 Å [MoO₆ octahedron, angles 87 to 93°]", "O": "1 Mo at 2.07 Å, 1 Pa at 2.19 Å and 1 Pu at 2.31 Å"}, "shortest_distances_of_other_pairs_Å": {"Pa–Mo": 3.18}, "lowest_mixture_of_other_formulas": [{"formula": "PaPuO4", "space_group": "P4/mmm", "share_of_atoms": 0.667, "formation_energy_eV_per_atom": -3.861, "structure_is_from": "the Materials Project"}, {"formula": "MoO2", "space_group": "P2_1/c", "share_of_atoms": 0.333, "formation_energy_eV_per_atom": -2.11, "structure_is_from": "the Materials Project"}], "energy_above_that_mixture_meV_per_atom": 189}, "notes_on_the_results": {"notes": ["Through its 6 O, Pa shares edges with 3 Mo, and corners with 6 Pu. Through its 6 O, Pu shares corners with 6 Pa and 6 Mo. Through its 6 O, Mo shares edges with 3 Pa, and corners with 6 Pu.", "The formation energy is relative to tetragonal Pa, distorted δ-Pu (not its usual form, antiferromagnetic in r²SCAN, unlike the real metal), bcc Mo and O₂ molecules.", "The band gap is indirect, from M to Γ. Both edges of the gap belong to the majority spin. The least direct gap within one spin lies at M. r²SCAN puts the filled 5f levels of plutonium too high and the empty ones too low, so the real gap may be much wider than r²SCAN's, as it was by 1.5 to 2 eV in our tests of three dioxides."]}, "run_times": {"relaxation_and_ground_state": ["The learned potential PET-OMat, first guess at the structure, which DFT may not use (18 atoms): 9 s on 4 vCPUs (AMD EPYC).", "r²SCAN single point, 6 runs (18 atoms, 48 k-points, spin-polarised): from 24 s (light settings) to 75 s on 4 vCPUs, summing to 4.5 min.", "r²SCAN single point, 7 runs (spin-polarised): from 30 s (36 atoms, 24 k-points, light settings) to 6.1 min (72 atoms, 12 k-points, light settings) on 16 vCPUs, summing to 13 min.", "r²SCAN relaxation, 2 runs (spin-polarised): 2.6 min (18 atoms, 75 k-points, 6 steps) and 6.0 min (36 atoms, 45 k-points, 8 steps) on 16 vCPUs.", "r²SCAN single point with band energies, 2 runs (18 atoms, 192 k-points, spin-polarised): 60 s (bands at 72 k-points) and 77 s (bands at 33 k-points) on 16 vCPUs.", "r²SCAN single point with band energies (18 atoms, 48 k-points, bands at 14 k-points, spin-polarised): 39 s on 4 vCPUs (AMD EPYC).", "r²SCAN+SOC single point with band energies, 2 runs (18 atoms, 48 k-points): 3.1 min (bands at 14 k-points) and 3.8 min (with a search for the band edges over many further k-points) on 16 vCPUs.", "Together these used 8.7 vCPU-hours."]}}